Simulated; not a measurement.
{"formula": "Mn2TeS6", "space_group": "C2/m", "property": "lattice thermal conductivity", "of": {"temperature_K": 600}, "method": {"name": "the phonons' Boltzmann equation with three-phonon, four-phonon and isotope scattering but none by spins, and wave-like tunnelling between branches, on forces from r²SCAN+rVV10", "program": "The DFT code, phono3py 4.13 and FourPhonon 1.3, with our own scripts for the force constants", "known_error": "In our test of r²SCAN+rVV10 near 300 K on 14 crystals of layers or chains, and none of molecules, it was typically a factor of 1.4 from the measured value, and mostly too high. None of those was a metal or a magnet, or held hydrogen."}, "notes": ["The crystal is taken as perfectly ordered, and any mixing of its elements on one kind of site, as in a solid solution, would usually lower the conductivity, and greatly if their masses differ widely.", "The conductivity is a mean over directions, for the perfect lattice as it is at 0 K, whether or not that survives to this temperature.", "The force constants were fitted to the forces in 78 randomly displaced supercells, without the long-range forces of Born charges, for which the crystal's gap in r²SCAN+rVV10 is too narrow.", "Across weak bonds the value is the least sure: in three layered crystals, other random supercells moved it by 11 to 24%, and the ratio of the best direction to the worst by up to 37%.", "The forces are those of the antiferromagnetic state that was calculated, at 0 K. Heat that the spins carry is left out, and so is their scattering of phonons. That scattering would lower the lattice's part, above all where the spins are disordered. In our test at 300 K, MnF₂, MnO and MnTe, and NiO and Fe₂O₃ with a U, came out at 0.7 to 1.4 times their measured conductivities, but Cr₂O₃ at 3.4 times.", "The strongest bonds set the cubic forces' share, which says little of a loosely held atom.", "The carriers' medians are weighted by the heat that each mode carries, and that of the free path needn't be the product of the other two. These medians follow whichever modes still carry the heat, so more scattering can raise them.", "The carriers' speed along a direction is only its part that way, and the figures that name no direction are of the mean.", "Branches are counted from the lowest at each wavevector.", "The phonons' mesh has 918 wavevectors, and a listed mode's share of the heat is that of all its equivalent wavevectors together. The modes nearest Γ also stand for the longer waves that the mesh misses, so their shares, and those of the lowest frequencies, depend on the mesh.", "Tunnelling between branches is in the conductivity, and is left out of the shares of the heat and of the medians.", "An element's sites are numbered in the order in which the structure lists them.", "The heat capacity and the diffusivity too are the vibrations' alone.", "Wavevectors q are in the reciprocal axes of the conventional cell.", "The values leave out spin–orbit coupling.", "The remaining notes are on the crystal's structure and ground state.", "r²SCAN+rVV10 can choose the wrong magnetic order, or give one to a crystal that really has none."], "caution": "The crystal's structure or ground state is in some doubt; see the notes after the results.", "values": {"conductivity_W_per_m_K": 4.6, "conductivity_by_axis_W_per_m_K": {"a": 2.6, "b": 7.6, "c": 2.5}, "principal_conductivities_W_per_m_K": [0.78, 5.4, 7.6], "isotopically_pure_conductivity_W_per_m_K": 4.6, "conductivity_in_100_nm_grains_W_per_m_K": 3.3, "conductivity_by_axis_within_one_100_nm_grain_W_per_m_K": {"a": 1.6, "b": 6.0, "c": 1.7}, "frequency_below_which_heat_is_carried_in_100_nm_grains_cm-1": {"50%": 71, "90%": 156}, "percent_of_heat_by_the_lowest_three_branches_in_100_nm_grains": 54, "lattice_thermal_diffusivity_mm2_per_s": 2.3, "isochoric_heat_capacity_MJ_per_m3_K": 1.95, "heat_carriers": {"median_free_path_nm": 24, "median_speed_km_per_s": 3.1, "median_lifetime_ps": 7.3, "percent_of_heat_capacity_that_carries_half_the_heat": 1.4}, "heat_carriers_along_the_best_direction": {"median_speed_km_per_s": 2.6, "median_lifetime_ps": 4.6, "percent_of_heat_capacity_that_carries_half_the_heat": 1.9}, "heat_carriers_along_the_worst_direction": {"median_speed_km_per_s": 1.7, "median_lifetime_ps": 21, "percent_of_heat_capacity_that_carries_half_the_heat": 0.12}, "frequency_below_which_heat_is_carried_cm-1": {"50%": 58, "90%": 140}, "percent_of_heat_by_frequency_cm-1": {"0 to 20": 11, "20 to 40": 25, "40 to 60": 16, "60 to 80": 16, "80 to 100": 10, "100 to 120": 6, "120 to 140": 6, "140 to 160": 3, "160 to 180": 2, "180 to 200": 2, "over 200": 4}, "percent_of_heat_by_branch": {"1": 18, "2": 23, "3": 22, "4": 16, "5": 6, "6": 3, "7 to 27": 12}, "modes_that_carry_the_most_heat": [{"branch": 1, "at": "q = (1/3, 0, −1/9)", "equivalent_wavevectors": 2, "frequency_cm-1": 13, "speed_km_per_s": 4.2, "lifetime_ps": 97, "percent_of_heat": 4.1}, {"branch": 3, "at": "q = (0, 0, 1/9)", "equivalent_wavevectors": 2, "frequency_cm-1": 24, "speed_km_per_s": 5.5, "lifetime_ps": 46, "percent_of_heat": 2.4}, {"branch": 3, "at": "q = (0, 1/17, 1/9)", "equivalent_wavevectors": 4, "frequency_cm-1": 39, "speed_km_per_s": 5.5, "lifetime_ps": 17, "percent_of_heat": 1.7}, {"branch": 3, "at": "q = (1/3, 1/17, −1/9)", "equivalent_wavevectors": 4, "frequency_cm-1": 36, "speed_km_per_s": 5.0, "lifetime_ps": 17, "percent_of_heat": 1.5}, {"branch": 3, "at": "q = (0, 1/17, 0)", "equivalent_wavevectors": 2, "frequency_cm-1": 32, "speed_km_per_s": 5.6, "lifetime_ps": 23, "percent_of_heat": 1.4}, {"branch": 3, "at": "q = (1/3, 1/17, 0)", "equivalent_wavevectors": 4, "frequency_cm-1": 46, "speed_km_per_s": 5.2, "lifetime_ps": 12, "percent_of_heat": 1.3}, {"branch": 2, "at": "q = (1/3, 0, 0)", "equivalent_wavevectors": 2, "frequency_cm-1": 22, "speed_km_per_s": 3.2, "lifetime_ps": 48, "percent_of_heat": 1.3}, {"branch": 2, "at": "q = (0, 1/17, 0)", "equivalent_wavevectors": 2, "frequency_cm-1": 19, "speed_km_per_s": 3.4, "lifetime_ps": 60, "percent_of_heat": 1.3}], "heat_capacity_weighted_anharmonic_linewidth_percent_of_frequency": 2.5, "cubic_forces_at_classical_thermal_displacements_percent_of_harmonic": 23, "four_phonon_percent_of_heat_carrying_phonons_scattering": 12, "tunnelling_percent_of_conductivity": 5}, "structure": {"cell": {"a": 15.129, "b": 3.488, "c": 7.239, "beta": 103.17}, "sites": [["Mn", "4i", 0.3295, 0, 0.6572], ["Te", "2a", 0, 0, 0], ["S", "4i", 0.1771, 0, 0.1234], ["S", "4i", 0.1724, 0, 0.5632], ["S", "4i", 0.4899, 0, 0.727]], "relaxed_in": "r²SCAN+rVV10", "starting_structure": "a calculated one from the Alexandria database"}, "ground_state": {"method": "r²SCAN+rVV10", "program": "dft", "energy_above_hull_meV_per_atom": 64, "magnetic_order": "antiferromagnetic"}, "notes_on_the_results": {"notes": ["The direction of the lowest principal value lies 38° from c.", "The conductivity would be 16% higher without four-phonon scattering, and 3% lower in the relaxation-time approximation.", "Our own correction for the longest sound waves, which phono3py's mesh samples poorly, gives 10% of the conductivity.", "The grains' walls are taken to scatter every phonon. The conductivity in grains includes 0.23 W/(m K) of tunnelling, which was calculated again with the walls' scattering added to the modes' widths. The values by axis within one grain include tunnelling.", "Tunnelling isn't calculated again for the mean values without four-phonon scattering and with one isotope of each element, but is held at 0.23 W/(m K).", "By the fitted force constants, the lowest optical mode at Γ is 55 cm⁻¹, with 53% of its kinetic energy on S (20% on S3 and 19% on S1), 33% on Te and 14% on Mn; and the lowest mode of the waves that double the cell, at q = (1, 0, 1/2), is 15 cm⁻¹, with 46% of its kinetic energy on S (22% on S1 and 15% on S2), 28% on Te and 26% on Mn. Under 40 cm⁻¹ the fit can be off by tens of cm⁻¹, and can hide a weak instability. A mode can be low because its atoms are heavy, so these shares needn't show which atom is held most loosely.", "A separate calculation of its harmonic spectrum, by frozen waves, found no imaginary mode at its own wavevectors.", "The remaining notes are on the crystal's structure and ground state.", "Calculated moments can open a gap as narrow as this crystal's in one that is really a metal, as r²SCAN's do in TaSe₂, though a real gap may also be wider."]}, "run_times": {"this_property": ["Drawing of randomly displaced supercells: 2 s on 4 vCPUs (AMD EPYC).", "r²SCAN+rVV10 single point, 82 runs (spin-polarised): from 33 s (54 atoms, 18 k-points) to 5.5 min (90 atoms, 30 k-points) on 16 vCPUs, summing to 2.1 h.", "phono3py and FourPhonon, phonon Boltzmann transport with three-phonon scattering and randomly sampled four-phonon processes, after a fit of force constants to given forces (9 atoms, 918 three-phonon q-points): 4.6 min on 16 vCPUs (AMD EPYC).", "Together these used 34 vCPU-hours."]}}